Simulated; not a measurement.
{"material": "amorphous SiO₂/largely crystalline HfO₂ with an oxide layer of 75% Ti and 25% Ta", "family": "dipole layers between amorphous silica and largely crystalline hafnia", "design": {"dopant": "Ti", "codopant": "Ta", "share": 25}, "added_cations_1e14_per_cm2": {"Ta": 1.81, "Ti": 5.44}, "method": "Learned potentials made this structure. NEP89 quenched the two films, and PET-MAD relaxed them, and then, with every mass set to 25 u, melted the middle of the stack at 5000 K, held it at 3200 K for 4.5 ps, cooled it to 1400 K in 9 ps and then to 100 K, and relaxed it. r²SCAN at 500 eV (PAW, Γ point, dipole correction) then relaxed it for up to 12 steps, towards 0.12 eV/Å. Atoms tagged 0 stayed where the potentials put them, and those tagged 2 moved as one body. The undoped stacks' and crystalline oxides' values were calculated beforehand in the DFT code, with the same PAW files. A threshold shift is the vacuum step of a blank, which is the same stack with a layer of HfO₂, less this stack's.", "check_against_measurements": "This method missed its check: for six elements, differences between mean shifts were 0.32 V off, where 0.25 was allowed and predicting no change gives 0.44. That supports a large change's direction, and not its size. The other quantities are unchecked. Measured with Ti alone, in other stacks: about +0.25 V for 1 nm of its oxide (Maeng et al., Applied Physics Letters 96, 082905, 2010).", "limits": "There is no silicon channel, gate metal or fixed charge, and the layer was put at the interface by hand. The potentials have no explicit long-range electrostatics. PET-MAD's energies favour large dipoles more than r²SCAN's do, so it probably exaggerates differences between layers. The slab's free faces can set its gap. The melt's height is fixed by an assumed volume for each oxide, which the added thickness mostly repeats.", "note": "This is one small glass. Its step scatters from glass to glass by 0.6 to 1.2 V, depending on the layer, so only the mean of many is a prediction. A state's shares are as the DFT code divides it among the atoms, and another division would give other shares.", "zero_of_the_shifts": "The blank only adds HfO₂ to HfO₂, which should shift nothing, yet its vacuum step lies 0.26 ± 0.05 V from that of the stack with no layer, for an unknown cause. So the zero of these shifts is unsure by about that much, and those from the blank were mostly more negative than the measured ones.", "threshold_shift_of_all_cells_V": {"mean": -0.002, "standard_error": 0.066, "cells": 128, "mean_from_the_stack_with_no_layer": 0.263}, "r2SCAN": {"vacuum_step_hafnia_less_silica_eV": -2.317, "slab_gap_eV": 2.928, "highest_filled_state_shares": {"O": 0.96, "Si": 0.03, "Hf": 0.0, "Ta": 0.0, "Ti": 0.01}, "lowest_empty_state_shares": {"O": 0.2, "Si": 0.01, "Hf": 0.01, "Ta": 0.04, "Ti": 0.74}, "threshold_shift_V": 0.318, "largest_force_left_eV_per_angstrom": 0.08, "dopants": {"Ta": {"effective_coordination_number": 4.37, "oxygen_bond_angstrom": 1.887, "share_of_its_oxygens_on_Si": 0.11, "share_of_its_oxygens_on_Hf": 0.67}, "Ti": {"effective_coordination_number": 4.2, "oxygen_bond_angstrom": 1.854, "share_of_its_oxygens_on_Si": 0.57, "share_of_its_oxygens_on_Hf": 0.22}}, "Si_O_Si_bridges": 40, "oxygens_on_one_Si": 16, "O_O_bonds": 0}, "HSE06_on_that_structure": {"vacuum_step_hafnia_less_silica_eV": -2.475, "slab_gap_eV": 4.223}, "structure_from_the_learned_potentials": {"cell_angstrom": [10.5, 10.5, 29.0], "elements": "O O O O Si O O Si O O O Si O O Si O O Si O O O O O O O O O O Si O Si O Si O O Si O Si O O O O Si O Si O O Si O O Si Si Si O O Si O O O O O Si Si O Si Si O Si Si Si O O O O O O O O O O O Hf Hf O Hf Hf O O O O O O O O O O O O O Hf O Hf O Hf O O O Hf O O O O Hf O O O O O Hf O Hf O Hf Hf Hf Hf Hf Hf Hf Hf O O O Hf Hf O O Hf O O O Hf O Hf Ta Ta O O O O O O O O Ti O Ti Ti O Ti O Ti O O Ti O O O O", "tags": "1011110101001111001100110100100110001000100101010101011100000001010010011121111122212121112221212222221212111222111122121121111121221222222211121111111111111111111111111", "positions_angstrom": [[0.966, 1.683, 10.029], [8.316, 8.392, 5.413], [4.422, 6.1, 12.12], [2.896, 1.785, 12.497], [4.276, 2.017, 11.718], [8.628, 6.611, 15.716], [6.318, 6.711, 5.235], [3.884, 6.116, 13.644], [1.421, 1.264, 5.489], [6.44, 0.39, 10.196], [6.534, 1.057, 5.914], [5.37, 5.598, 5.926], [4.153, 9.459, 10.123], [4.39, 5.226, 9.622], [7.753, 10.311, 10.867], [0.802, 3.726, 11.936], [9.181, 1.003, 5.555], [1.27, 0.757, 8.786], [7.42, 9.981, 12.521], [6.656, 0.787, 14.81], [0.269, 9.429, 5.689], [5.67, 9.144, 5.721], [8.375, 5.876, 13.055], [1.559, 9.695, 9.303], [2.613, 5.385, 7.53], [6.642, 5.184, 11.107], [7.86, 4.992, 8.091], [8.038, 2.604, 7.271], [5.046, 5.018, 11.097], [3.978, 0.631, 5.689], [2.709, 4.539, 6.145], [9.02, 5.786, 10.356], [2.713, 8.716, 9.891], [3.137, 3.019, 6.442], [5.168, 0.045, 7.987], [8.206, 8.943, 8.314], [8.996, 0.786, 11.215], [0.126, 0.5, 6.072], [1.202, 4.577, 5.553], [2.591, 0.856, 7.859], [4.673, 3.562, 11.694], [9.595, 8.329, 7.735], [6.825, 8.054, 5.996], [3.094, 7.442, 8.946], [2.78, 1.459, 6.358], [4.203, 1.54, 10.164], [8.992, 4.563, 5.751], [8.181, 5.076, 11.629], [10.44, 6.802, 5.761], [3.188, 7.592, 13.801], [10.389, 5.257, 6.234], [1.896, 1.113, 13.553], [3.793, 6.082, 8.37], [0.392, 1.132, 12.908], [9.597, 3.456, 9.496], [6.134, 0.05, 13.448], [3.939, 5.173, 5.258], [8.042, 10.459, 7.748], [7.034, 8.044, 7.625], [0.086, 0.824, 7.684], [4.993, 6.322, 7.327], [9.786, 8.22, 6.12], [7.77, 4.099, 6.741], [8.178, 9.035, 9.94], [9.235, 4.966, 8.96], [4.952, 0.231, 9.564], [6.305, 4.276, 6.083], [5.329, 0.082, 6.364], [8.725, 5.403, 14.594], [7.97, 1.132, 6.636], [10.423, 5.112, 7.868], [2.186, 8.295, 11.36], [2.166, 8.536, 18.589], [10.185, 4.67, 14.623], [5.746, 7.081, 23.711], [1.817, 0.087, 19.876], [4.602, 3.671, 20.067], [5.09, 5.961, 14.718], [9.852, 0.137, 20.056], [4.438, 0.36, 20.165], [8.509, 1.83, 21.949], [1.789, 8.827, 23.337], [4.375, 0.078, 22.238], [4.743, 1.74, 18.108], [9.623, 3.58, 22.238], [6.04, 5.261, 19.598], [5.787, 5.325, 21.755], [7.153, 8.333, 17.695], [7.05, 0.011, 19.647], [7.168, 3.458, 19.742], [8.188, 7.076, 23.764], [2.936, 0.078, 23.762], [3.26, 5.328, 21.95], [7.221, 5.083, 17.702], [0.496, 7.08, 23.709], [2.285, 5.735, 18.784], [5.746, 3.577, 23.713], [0.539, 8.826, 21.752], [2.937, 3.577, 23.765], [1.788, 5.327, 23.337], [8.188, 0.077, 23.762], [7.041, 8.827, 23.339], [3.729, 7.892, 16.305], [1.789, 1.826, 23.338], [7.402, 6.791, 19.682], [0.537, 5.328, 21.751], [10.233, 7.107, 20.08], [3.621, 7.219, 18.183], [5.244, 9.316, 13.964], [3.26, 1.829, 21.949], [8.511, 8.827, 21.948], [8.508, 5.329, 21.947], [8.469, 6.917, 17.7], [7.206, 2.037, 17.473], [4.751, 6.921, 19.975], [9.415, 10.254, 14.941], [8.188, 3.579, 23.765], [5.787, 1.82, 21.756], [5.924, 4.823, 16.027], [0.536, 1.819, 21.753], [3.192, 3.783, 18.533], [4.308, 0.103, 16.234], [7.04, 1.826, 23.34], [6.375, 8.648, 19.516], [3.343, 10.484, 18.524], [0.541, 5.242, 19.657], [0.673, 1.772, 19.66], [8.581, 3.497, 18.293], [4.374, 3.579, 22.242], [6.048, 1.668, 19.686], [2.937, 7.077, 23.763], [5.788, 8.826, 21.755], [5.064, 3.054, 15.738], [9.625, 0.079, 22.236], [7.04, 5.328, 23.34], [3.26, 8.828, 21.948], [0.496, 3.58, 23.707], [4.375, 7.08, 22.239], [5.747, 0.079, 23.711], [0.496, 0.078, 23.709], [2.053, 3.841, 16.821], [0.468, 8.99, 19.621], [7.587, 4.342, 15.103], [9.625, 7.078, 22.236], [5.738, 1.46, 16.36], [0.067, 9.348, 16.11], [10.294, 8.997, 12.655], [2.8, 4.938, 13.904], [9.939, 8.499, 17.748], [1.723, 2.041, 14.867], [9.741, 5.198, 18.124], [10.22, 2.294, 17.762], [2.297, 1.843, 18.208], [4.696, 5.25, 17.834], [9.506, 10.452, 13.041], [2.376, 10.094, 13.948], [3.745, 9.114, 14.989], [1.049, 4.756, 13.374], [1.768, 3.553, 19.928], [1.292, 2.274, 16.627], [5.369, 1.147, 12.561], [10.114, 2.637, 10.994], [0.915, 8.16, 15.074], [4.702, 8.964, 18.48], [1.455, 8.085, 12.986], [9.765, 3.484, 20.062], [0.839, 6.444, 12.78], [1.285, 0.069, 16.774], [8.65, 3.551, 11.869]]}, "structure_after_r2SCAN": {"cell_angstrom": [10.5, 10.5, 29.0], "elements": "O O O O Si O O Si O O O Si O O Si O O Si O O O O O O O O O O Si O Si O Si O O Si O Si O O O O Si O Si O O Si O O Si Si Si O O Si O O O O O Si Si O Si Si O Si Si Si O O O O O O O O O O O Hf Hf O Hf Hf O O O O O O O O O O O O O Hf O Hf O Hf O O O Hf O O O O Hf O O O O O Hf O Hf O Hf Hf Hf Hf Hf Hf Hf Hf O O O Hf Hf O O Hf O O O Hf O Hf Ta Ta O O O O O O O O Ti O Ti Ti O Ti O Ti O O Ti O O O O", "tags": "1011110101001111001100110100100110001000100101010101011100000001010010011121111122212121112221212222221212111222111122121121111121221222222211121111111111111111111111111", "positions_angstrom": [[0.972, 1.695, 10.021], [8.316, 8.392, 5.413], [4.396, 6.158, 11.984], [2.861, 1.854, 12.346], [4.273, 2.073, 11.631], [8.583, 6.736, 15.57], [6.318, 6.711, 5.235], [3.838, 6.206, 13.492], [1.421, 1.264, 5.489], [6.396, 0.415, 10.152], [6.534, 1.057, 5.914], [5.37, 5.598, 5.926], [4.081, 9.539, 10.145], [4.379, 5.173, 9.579], [7.708, 10.331, 10.784], [0.794, 3.738, 11.895], [9.181, 1.003, 5.555], [1.27, 0.757, 8.786], [7.388, 9.993, 12.426], [6.616, 0.791, 14.675], [0.269, 9.429, 5.689], [5.67, 9.144, 5.721], [8.336, 5.924, 12.995], [1.53, 9.691, 9.27], [2.613, 5.385, 7.53], [6.65, 5.213, 11.042], [7.86, 4.992, 8.091], [8.038, 2.604, 7.271], [5.06, 5.032, 11.038], [3.978, 0.631, 5.689], [2.709, 4.539, 6.145], [9.047, 5.792, 10.348], [2.692, 8.726, 9.846], [3.137, 3.019, 6.442], [5.168, 0.045, 7.987], [8.206, 8.943, 8.314], [8.929, 0.833, 11.107], [0.126, 0.5, 6.072], [1.202, 4.577, 5.553], [2.591, 0.856, 7.859], [4.731, 3.598, 11.714], [9.595, 8.329, 7.735], [6.825, 8.054, 5.996], [3.14, 7.464, 8.929], [2.78, 1.459, 6.358], [4.21, 1.639, 10.069], [8.992, 4.563, 5.751], [8.175, 5.091, 11.592], [10.44, 6.802, 5.761], [3.094, 7.654, 13.624], [10.389, 5.257, 6.234], [1.833, 1.189, 13.36], [3.793, 6.082, 8.37], [0.332, 1.192, 12.714], [9.57, 3.445, 9.473], [6.094, 0.04, 13.33], [3.939, 5.173, 5.258], [8.042, 10.459, 7.748], [7.034, 8.044, 7.625], [0.086, 0.824, 7.684], [4.993, 6.322, 7.327], [9.786, 8.22, 6.12], [7.77, 4.099, 6.741], [8.151, 9.025, 9.933], [9.235, 4.966, 8.96], [4.904, 0.276, 9.534], [6.305, 4.276, 6.083], [5.329, 0.082, 6.364], [8.696, 5.47, 14.525], [7.97, 1.132, 6.636], [10.423, 5.112, 7.868], [2.095, 8.247, 11.261], [1.992, 8.64, 18.345], [10.14, 4.706, 14.577], [5.552, 7.211, 23.423], [1.638, 0.227, 19.584], [4.419, 3.784, 19.79], [5.081, 6.116, 14.539], [9.677, 0.269, 19.775], [4.249, 0.498, 19.878], [8.314, 1.96, 21.661], [1.594, 8.956, 23.049], [4.181, 0.208, 21.95], [4.568, 1.846, 17.815], [9.428, 3.71, 21.95], [5.871, 5.397, 19.338], [5.593, 5.454, 21.467], [7.0, 8.478, 17.46], [6.867, 0.158, 19.395], [6.987, 3.606, 19.479], [7.994, 7.206, 23.475], [2.742, 0.207, 23.474], [3.066, 5.458, 21.662], [7.046, 5.267, 17.502], [0.301, 7.209, 23.421], [2.105, 5.856, 18.527], [5.552, 3.707, 23.425], [0.344, 8.956, 21.464], [2.742, 3.707, 23.477], [1.594, 5.457, 23.049], [7.993, 0.207, 23.474], [6.846, 8.956, 23.051], [3.576, 7.984, 16.079], [1.595, 1.955, 23.05], [7.21, 6.951, 19.474], [0.343, 5.458, 21.463], [10.015, 7.232, 19.78], [3.44, 7.333, 17.933], [5.201, 9.294, 13.802], [3.065, 1.959, 21.661], [8.316, 8.957, 21.66], [8.314, 5.458, 21.659], [8.33, 7.076, 17.538], [7.023, 2.18, 17.25], [4.558, 7.048, 19.709], [9.361, 10.382, 14.776], [7.993, 3.709, 23.477], [5.592, 1.949, 21.467], [5.806, 4.894, 15.818], [0.342, 1.948, 21.465], [3.006, 3.926, 18.278], [4.161, 0.211, 15.952], [6.845, 1.956, 23.051], [6.177, 8.802, 19.254], [3.156, 10.611, 18.222], [0.36, 5.368, 19.379], [0.491, 1.902, 19.378], [8.403, 3.638, 18.013], [4.18, 3.708, 21.954], [5.866, 1.811, 19.403], [2.742, 7.207, 23.475], [5.593, 8.955, 21.467], [4.978, 3.134, 15.397], [9.431, 0.208, 21.948], [6.845, 5.457, 23.052], [3.065, 8.957, 21.66], [0.302, 3.709, 23.419], [4.18, 7.209, 21.95], [5.552, 0.208, 23.423], [0.301, 0.208, 23.421], [1.862, 3.993, 16.563], [0.302, 9.127, 19.36], [7.562, 4.412, 15.064], [9.431, 7.208, 21.948], [5.596, 1.558, 16.107], [0.003, 9.444, 15.911], [10.206, 9.037, 12.495], [2.788, 5.017, 13.809], [9.79, 8.652, 17.524], [1.635, 2.156, 14.642], [9.581, 5.311, 17.848], [10.041, 2.413, 17.492], [2.134, 2.003, 17.95], [4.527, 5.344, 17.564], [9.456, 10.506, 12.889], [2.274, 10.168, 13.766], [3.654, 9.201, 14.766], [1.022, 4.756, 13.328], [1.574, 3.685, 19.665], [1.125, 2.419, 16.375], [5.305, 1.134, 12.47], [10.097, 2.64, 10.969], [0.836, 8.22, 14.904], [4.517, 9.092, 18.21], [1.325, 8.057, 12.856], [9.572, 3.607, 19.779], [0.72, 6.413, 12.684], [1.213, 0.177, 16.577], [8.643, 3.57, 11.868]]}, "run_times": ["melt and quench of 2 cells with the learned potential PET-MAD, 64 runs (169 atoms): 2,321 to 8,262 s each on 4 vCPUs (AMD EPYC, Intel Xeon).", "r²SCAN relaxation, 128 runs (169 atoms): 108 to 1,834 s each on 16 vCPUs (AMD EPYC, Intel Xeon).", "HSE06 single point, 4 runs (169 atoms): 456 to 996 s each on 16 vCPUs (AMD EPYC, Intel Xeon)."]}